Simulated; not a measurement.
{"formula": "CuC6O6S2F4·6H2O", "space_group": "P-1", "property": "magnetic ordering temperature, exchange couplings and magnons", "method": {"name": "r²SCAN+rVV10 fit to collinear orders' energies, with a classical Monte Carlo", "program": "The DFT code and UppASD 6.0.2", "known_error": "Our tests had too few crystals with such spins to give its error."}, "notes": ["These values belong to the calculated collinear order, which may well not be the real one, and another order would have others.", "The couplings are from the energies of collinear orders, with the relaxed crystal held. 14 runs were made, in cells of up to 74 atoms. The k-meshes have 12 to 18 points.", "This fit gave KCuF₃ five times its measured temperature, so with spins on Cu its temperatures may be far too high.", "The model leaves out anisotropy, which can hold a collinear order against a small gain.", "The Curie–Weiss temperature is much rougher than an ordering temperature, and can have the wrong sign where couplings compete.", "A coupling's neighbours are the number of such pairs that an atom of its first site has, on average.", "With the same couplings, quantum spins S would have mean-field and Curie–Weiss temperatures (S + 1)/S times as large as these classical ones.", "The remaining notes are on the crystal's structure and ground state.", "r²SCAN binds monovalent Cu in oxides too weakly against divalent Cu and the metal, by about 0.1 eV for each Cu atom in our test against measurement. So it makes Cu₂O unstable against CuO and Cu, though the real one is stable.", "Without a U, the gap in r²SCAN+rVV10 of a compound with moments on an open d shell can be several times too narrow.", "r²SCAN+rVV10 can choose the wrong magnetic order, or give one to a crystal that really has none."], "caution": "Some of these results are doubtful; see the notes after them.", "values": {"curie_temperature_K": null, "mean_field_temperature_K": null, "curie_weiss_temperature_K": 0.094, "model_keeps_the_order": false, "magnon_bandwidth_meV": null, "mean_spins_with_what_they_induce_μB": {"Cu": 1.0}, "chief_couplings": [{"pair": "Cu–Cu", "distance_Å": 4.98, "neighbours": 2, "J_meV": 0.01}, {"pair": "Cu–Cu", "distance_Å": 7.44, "neighbours": 2, "J_meV": 0.0}, {"pair": "Cu–Cu", "distance_Å": 7.65, "neighbours": 2, "J_meV": 0.0}]}, "structure": {"cell": {"a": 4.983, "b": 7.439, "c": 10.542, "alpha": 88.27, "beta": 76.03, "gamma": 73.04}, "sites": [["Cu", "1a", 0, 0, 0], ["H", "2i", 0.0906, 0.2877, 0.0879], ["H", "2i", 0.1037, 0.681, 0.1028], ["H", "2i", 0.3088, 0.7818, 0.143], ["H", "2i", 0.3492, 0.1163, 0.1094], ["H", "2i", 0.4152, 0.031, 0.7517], ["H", "2i", 0.4109, 0.8174, 0.7621], ["C", "2i", 0.0392, 0.6509, 0.557], ["C", "2i", 0.1095, 0.3215, 0.5407], ["C", "2i", 0.1542, 0.472, 0.5989], ["O", "2i", 0.0858, 0.4818, 0.849], ["O", "2i", 0.2138, 0.7713, 0.0738], ["O", "2i", 0.2018, 0.1583, 0.057], ["O", "2i", 0.3966, 0.9305, 0.8112], ["O", "2i", 0.4835, 0.5831, 0.7162], ["O", "2i", 0.5142, 0.2524, 0.7198], ["S", "2i", 0.3258, 0.4455, 0.7313], ["F", "2i", 0.061, 0.8032, 0.6121], ["F", "2i", 0.2067, 0.1456, 0.5759]], "relaxed_in": "r²SCAN+rVV10", "starting_structure": "a measured one from the Crystallography Open Database"}, "ground_state": {"method": "r²SCAN+rVV10", "program": "dft", "energy_above_hull_meV_per_atom": 205, "magnetic_order": "ferromagnetic", "kind_of_order_is_decided_in_this_method": false}, "notes_on_the_results": {"notes": ["They are fitted to E = −Σ J e·e over pairs of unit vectors, so a positive J favours parallel spins. There are 4 couplings, out to 10.5 Å, which take in those of longer bonds. Of the couplings, 1 is too small to tell from none, and taken as none. The fit misses the energies by 0.00 meV per spin, where those energies span 0.03 meV per spin.", "All of one atom's couplings add up to: Cu +0.02 meV.", "Cooled in UppASD, the model ends in a spiral or canted state, under 0.01 meV per spin below this order. That gain is 14.2% of the cooled state's energy. In that state the Cu–Cu pairs at 7.44 Å that are parallel in this order have a mean cosine of −1.00, and the Cu–Cu pairs at 7.65 Å that are parallel in this order have a mean cosine of −1.00.", "In a classical Monte Carlo (UppASD) the cooled state orders at 0.03 K, against 0.11 K in mean field. Since that state isn't the collinear order that was calculated, neither of its temperatures is given as a value. In one direction its order has next to no stiffness, since its layers or chains are hardly coupled or since couplings cancel, and a lone layer or chain of such spins never quite orders. So the Monte Carlo's figure is only an estimate: the temperature at which the order spreads across the finite sample that was simulated, or across one of its layers. Whether and where the real crystal orders would depend on its anisotropy and on quantum fluctuations, which are left out.", "The remaining notes are on the crystal's structure and ground state.", "Its volume ends 7% smaller than in the measured structure from which it began. The calculation leaves out thermal and zero-point expansion.", "The magnetic order is undecided, since the lowest states are too close to rank with confidence."]}, "run_times": {"this_property": ["r²SCAN+rVV10 single point, 14 runs (74 atoms, spin-polarised): from 12 s (18 k-points) to 26 s (16 k-points) on 16 vCPUs (AMD EPYC), summing to 4.1 min.", "UppASD, classical Heisenberg Monte Carlo temperature scan with the model's ground state (1 spin and 3 couplings per cell, supercells of some thousands of spins): 37 s on 16 vCPUs (AMD EPYC).", "Together these used 75 vCPU-minutes."]}}